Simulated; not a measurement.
{"formula": "Tl2CdSnSe4", "space_group": "I-42m", "property": "relaxed structure and ground state", "method": {"name": "vdW-DF2", "program": "VASP 6.6.1", "in_general": "The crystal is relaxed with density functional theory in VASP, a plane-wave PAW code, using vdW-DF2, a nonlocal van der Waals functional, with spin. DFT starts from a learned potential's guess (PET-MAD or PET-OMat) where that lies near the starting structure, and from the starting structure too where the guess goes far. A few collinear magnetic orders are tried wherever a moment survives, and the relaxation keeps the starting symmetry unless such an order lowers it. All this is at 0 K, for perfectly ordered crystals, without zero-point energy, spin–orbit coupling or a Hubbard U. VASP gives the energies, forces and stresses, and our own optimiser moves the atoms and the cell, with the stress corrected for the finite cutoff.", "caveats": ["Spin–orbit coupling, which is left out, may narrow or close this gap. In our tests on 202 insulators with thallium, pooled over methods from PBE and r²SCAN to hybrids and G₀W₀, it took 0.15 eV off the gap in the median, and up to 1.0."]}, "values": {"volume_Å3_per_atom": 32.81, "density_g_per_cm3": 6.05, "formation_energy_eV_per_atom": -0.48, "band_gap_eV": 0.95, "least_direct_gap_eV": 0.95, "magnetic_order": "none"}, "structure": {"cell": {"a": 8.51, "c": 7.247}, "sites": [["Tl", "4c", 0, 0.5, 0], ["Cd", "2a", 0, 0, 0], ["Sn", "2b", 0, 0, 0.5], ["Se", "8i", 0.1696, 0.1696, 0.2667]], "relaxed_in": "vdW-DF2", "starting_structure": "a calculated one, made by putting other elements into a structure from the Materials Project or the Crystallography Open Database and relaxing it with the learned potential PET-OMat", "before_relaxation": {"space_group": "I-42m", "cell": {"a": 8.253, "c": 7.038}, "sites": [["Tl", "4c", 0, 0.5, 0], ["Cd", "2a", 0, 0, 0], ["Sn", "2b", 0, 0, 0.5], ["Se", "8i", 0.1704, 0.1704, 0.2661]]}}, "notes_on_the_results": {"notes": ["Relaxed Tl₂CdSnSe₄: space group I-42m, 8 atoms in the primitive cell, 32.81 Å³ per atom, 6.05 g/cm³", "Neighbours: Tl has 8 Se (4 at 3.58 and 4 at 3.70 Å) and 2 Tl at 3.62 Å. Cd has 4 Se at 2.81 Å [CdSe₄ tetrahedron, angles 93 to 118°]. Sn has 4 Se at 2.65 Å [SnSe₄ tetrahedron, angles 101 to 114°]. Se has 1 Sn at 2.65 Å, 1 Cd at 2.81 Å (Sn–Se–Cd 83°) and 4 Tl (2 at 3.58 and 2 at 3.70 Å). The shortest Cd–Sn distance is 3.62 Å.", "Formation energy: −0.480 eV per atom, from hcp Tl (space group P6_3/mmc), hcp Cd (space group P6_3/mmc), grey Sn (space group Fd-3m) and trigonal Se (space group P3_121).", "Magnetism: no moments survive from a start with parallel spins.", "Band gap (vdW-DF2): 0.95 eV, direct, at the zone-boundary point k = (1, 0, 0). Spin–orbit coupling, which is left out, may narrow or close this gap. In our tests on 202 insulators with thallium, pooled over methods from PBE and r²SCAN to hybrids and G₀W₀, it took 0.15 eV off the gap in the median, and up to 1.0. Here k is in the reciprocal axes of the conventional cell."]}, "run_times": {"this_calculation": ["The learned potential PET-MAD, first guess at the structure, which DFT may not use (8 atoms): 13 s on 4 vCPUs (AMD EPYC).", "VASP, vdW-DF2 single point (8 atoms, 3×3×3 k-mesh, spin-polarised, light settings): 73 s on 16 vCPUs (AMD EPYC).", "The learned potential PET-OMat, finite-difference Hessian to precondition DFT's relaxation, 2 runs (8 atoms): 6 to 7 s each on 4 vCPUs (Intel Xeon).", "VASP, vdW-DF2 relaxation, 2 runs (8 atoms): 1.7 min (3×3×3 k-mesh, 4 steps) and 2.9 min (72 k-points, 3 steps) on 16 vCPUs.", "VASP, vdW-DF2 single point with band energies (8 atoms, 72 k-points, bands at 62 k-points): 2.2 min on 16 vCPUs (AMD EPYC).", "Together these used 2.2 vCPU-hours."]}}